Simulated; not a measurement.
{"formula": "Hg2(AsO4)F", "space_group": "C2/c", "property": "point defect", "of": {"defect": "interstitial H"}, "method": {"name": "HSE06 supercell at one k-point, with the atoms held where r²SCAN left them after a search in PBEsol, and corrected for its size", "program": "VASP 6.6.1, with our DFT code for the band gap and the permittivities, and pydefect 0.10.1 for the correction", "known_error": "Hydrogen's levels were 0.09 eV from measured ones on average in eight semiconductors."}, "notes": ["Charges from +1 to −1 were calculated, in a supercell of 96 atoms whose images lie 11.8 Å apart. There, at one mean-value k-point, away from Γ, VASP relaxed twelve defect structures with PBEsol, and then, with r²SCAN, the best at each charge that the defect held. A relaxation stops, often at its first step in the second functional, once it is predicted to gain under 4 meV more in the first or 8 meV in the second, and that gain is counted. One that runs out of steps may have up to 50 meV left. The size correction (after Kumagai and Oba) uses a static permittivity of 10.7 to 15.9 by axis.", "Only its likeliest places were calculated, so a lower one may have been missed. Only the nearest neighbours are listed, so longer bonds may be left out.", "A shallow level's depth isn't the hybrid's own, since the model takes its mass and permittivity from the study in r²SCAN.", "The remaining notes are on the crystal's structure and ground state.", "The gap in r²SCAN is typically 20 to 30% too narrow, by our tests."], "caution": "Some of these results are doubtful; see the notes after them.", "values": {"host_band_gap_eV": 2.21, "stable_charges": [1, 0], "transition_levels": [{"charges": "+1/0", "above_valence_band_eV": 2.18, "below_conduction_band_eV": 0.03, "kind": "shallow donor"}]}, "structure": {"cell": {"a": 14.915, "b": 6.748, "c": 11.815, "beta": 124.04}, "sites": [["Hg", "8f", 0.0527, 0.2473, 0.4868], ["Hg", "8f", 0.1518, 0.3871, 0.8414], ["As", "8f", 0.1777, 0.1076, 0.3053], ["O", "8f", 0.0852, 0.0593, 0.1381], ["O", "8f", 0.1358, 0.2995, 0.3575], ["O", "8f", 0.1878, 0.0847, 0.904], ["O", "8f", 0.2034, 0.3414, 0.6752], ["F", "8f", 0.0124, 0.4147, 0.8913]], "relaxed_in": "r²SCAN", "starting_structure": "a guess, made by putting other elements into another crystal's structure, and relaxing or resizing it with learned potentials"}, "ground_state": {"method": "r²SCAN", "program": "our DFT code", "energy_above_hull_meV_per_atom": 0, "magnetic_order": "none"}, "notes_on_the_results": {"notes": ["VASP then ran HSE06 on two of the defect's structures and on the perfect cell, with the atoms held. Those are the states that were stable in r²SCAN or might become so, and the hybrid hasn't tested any other charge. The valence-band top is the perfect cell's highest level, moved by r²SCAN's step from its k-point to the true top, and the gap of 2.2 eV is HSE06's by our DFT code. These values leave out spin–orbit coupling, which narrows the ground state's gap by 0.05 eV.", "As the Fermi level rises through the gap, the defect's charge goes from +1 to 0. (+1/0) is shallow: no deeper state of its electron was found, and a hydrogen-like model with a calculated band mass of 0.33 free-electron masses binds it by roughly 0.03 eV. No negative state was found to be stable in the gap.", "Counting from the valence-band top, the study from r²SCAN's energies, in the same gap, has (+1/0) shallow, about 0.03 eV from the conduction-band bottom by a hydrogen-like model.", "At a charge of +1, it has 1 F at 1.11 Å and 1 O at 1.23 Å, and one F atom has moved 1.0 Å towards it.", "In HSE06 some of the charge is in a band at a charge of 0, so that state is left out.", "These further numbers aren't settled. A state at a charge of 0 isn't counted, since some of the charge is in a band. If it is counted, then by HSE06's own states, at +1 and 0, (+1/0) lies 0.21 eV inside the conduction band. The energy of so spread an electron depends on the cell. At its one k-point, the perfect crystal's lowest empty level lies 0.41 eV above the conduction-band bottom, and the electron gains up to 0.09 eV by exchange with itself."]}, "run_times": {"this_property": ["Our DFT code, r²SCAN single point (32 atoms, 24 k-points): 27 s on 4 vCPUs (Intel Xeon).", "Our DFT code, r²SCAN single point (32 atoms, 72 k-points): 18 s on 16 vCPUs (Intel Xeon).", "Our DFT code, HSE06 single point with band energies (32 atoms, 45 k-points, bands at 1 k-point): 8.7 min on 32 vCPUs (Intel Xeon).", "Our DFT code, r²SCAN single point with band energies (32 atoms, 45 k-points, bands at 4 k-points): 13 s on 16 vCPUs (AMD EPYC).", "Our DFT code, r²SCAN DFPT Γ-point phonons, permittivity and Born charges with their ground state (32 atoms, 60 k-points, further k-points of its own for the field's response): 14 min on 16 vCPUs (Intel Xeon).", "pydefect, finite-size charge corrections, 13 runs: 2 to 3 s each on 4 vCPUs, summing to 29 s.", "Its runs, timed or not, include those on the perfect crystal, and the semilocal search for the defect's structures."]}}